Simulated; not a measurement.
{"formula": "Ca3Cu2O4Br2", "space_group": "I4/mmm", "property": "band gap", "method": {"name": "HSE06, without phonons or spin–orbit coupling", "program": "dft", "known_error": "In our tests on nine magnetic oxides of copper, HSE06's gap was always wider than the measured one, by 1.4 eV on average."}, "notes": ["Whether the gap is direct is judged in the zone of the magnetic cell, which is twice as large as the crystal's primitive cell and folds its bands.", "Excitations within a partly filled d shell can absorb light far below this gap.", "The remaining notes are on the crystal's structure and ground state.", "r²SCAN+rVV10 can choose the wrong magnetic order, or give one to a crystal that really has none."], "values": {"band_gap_eV": 2.72, "gap_type": "indirect", "least_direct_gap_eV": 3.56, "sizes_of_the_largest_moments_within_atomic_spheres_μB": {"Cu": 0.66}}, "structure": {"cell": {"a": 3.838, "c": 23.416}, "sites": [["Ca", "2a", 0, 0, 0], ["Ca", "4e", 0, 0, 0.1326], ["Cu", "4e", 0, 0, 0.4348], ["O", "8g", 0, 0.5, 0.0675], ["Br", "4e", 0, 0, 0.3078]], "relaxed_in": "r²SCAN+rVV10", "starting_structure": "a calculated one from the Materials Project"}, "ground_state": {"method": "r²SCAN+rVV10", "program": "dft", "energy_above_hull_meV_per_atom": 0, "band_gap_eV": 0.5, "magnetic_order": "antiferromagnetic"}, "run_times": {"this_property": ["HSE06 single point with band energies (22 atoms, 20 k-points, bands at 6 k-points, spin-polarised): 65 s on 16 vCPUs (AMD EPYC)."]}}